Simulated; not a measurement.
{"formula": "Ba2Ag2NiO2Se2", "space_group": "I4/mmm", "property": "lattice thermal conductivity", "of": {"temperature_K": 300}, "method": {"name": "harmonic phonons by finite displacements in r²SCAN", "program": "Our DFT code for the forces and phonopy 4.13 for the interpolation, with our own scripts for the force constants and sums", "known_error": "In our tests of r²SCAN, 11 of 136 crystals with a measured structure had an imaginary mode, and in 7 crystals whose lowest mode was at 20i to 73i cm⁻¹, VASP's lay within 9 cm⁻¹ of it."}, "notes": ["Its magnetic state has less symmetry than its space group, as has any distortion that comes with it, which can split modes, and where it makes two kinds of one named point, the softer is listed.", "The remaining notes are on the crystal's structure and ground state.", "r²SCAN can choose the wrong magnetic order, or give one to a crystal that really has none."], "caution": "The crystal's structure or ground state is in some doubt; see the notes after the results.", "structure": {"cell": {"a": 4.218, "c": 20.013}, "sites": [["Ag", "4d", 0, 0.5, 0.25], ["Ba", "4e", 0, 0, 0.4143], ["Ni", "2a", 0, 0, 0], ["O", "4c", 0, 0.5, 0], ["Se", "4e", 0, 0, 0.161]], "relaxed_in": "r²SCAN", "starting_structure": "a calculated one from the Open Quantum Materials Database"}, "values": {"conductivity_W_per_m_K": null}, "ground_state": {"method": "r²SCAN", "program": "our DFT code", "energy_above_hull_meV_per_atom": 62, "magnetic_order": "antiferromagnetic"}, "notes_on_the_results": {"notes": ["No conductivity was calculated, since the Boltzmann equation needs every phonon to be real.", "There are imaginary modes at 1 of the 5 wavevectors that were calculated. The lowest calculated mode is 13i cm⁻¹ at Γ. It has 60% of its kinetic energy on Ni and 25% on Se, and moves the atoms mostly along c. Ni moves furthest. So the crystal would probably distort at 0 K, unless zero-point motion prevents it. Heat can make such a structure stable, which harmonic phonons can't show. The interpolation between the waves goes down to 37i cm⁻¹, which may be its own error.", "The remaining notes are on the crystal's structure and ground state.", "Without a U, the gap in r²SCAN of a compound with moments on an open d shell can be several times too narrow."]}, "run_times": {"this_property": ["Our DFT code, r²SCAN single point, 45 runs (spin-polarised): from 40 s (18 atoms, 160 k-points) to 7.2 min (36 atoms, 80 k-points) on 16 vCPUs (AMD EPYC), summing to 3.1 h.", "Our DFT code, PBEsol+U single point (18 atoms, 36 k-points, spin-polarised): 19 s on 4 vCPUs (AMD EPYC).", "Our DFT code, PBEsol+U single point, 2 runs (18 atoms, 160 k-points, spin-polarised): 23 to 27 s each on 16 vCPUs (AMD EPYC).", "Our DFT code, PBEsol+U relaxation (18 atoms, 75 k-points, spin-polarised, 6 steps): 21 s on 16 vCPUs (AMD EPYC).", "Our DFT code, PBEsol+U single point with band energies, 2 runs (18 atoms, 160 k-points, spin-polarised): 23 s (bands at 4 k-points) and 41 s (bands at 83 k-points) on 16 vCPUs (AMD EPYC).", "Our DFT code, PBEsol+U DFPT permittivity and Born charges with their ground state (18 atoms, 160 k-points, 1,920-point k-mesh for the field's response in a reduced basis, spin-polarised): 22 min on 32 vCPUs (Intel Xeon).", "phonopy, phonon spectrum and thermal properties from given force constants (9 atoms): 2 s on 4 vCPUs (AMD EPYC).", "phonopy, phonon density of states from given force constants (9 atoms): 2 s on 4 vCPUs (AMD EPYC).", "Together these used 62 vCPU-hours."]}}